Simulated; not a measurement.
{"formula": "La2RuGa2", "space_group": "C2/m", "property": "Bader charges", "method": {"name": "r²SCAN, with Bader's analysis of the density", "program": "our DFT code", "known_error": "In our tests on over 100 crystals, our DFT code's and VASP's mean charges of an element differed by 0.01 e in the median, and by about 0.3 e at most, in perchlorates, where our DFT code's match a calculation with all the electrons."}, "notes": ["Sites are numbered by element in the order of the structure's list, and are given only where an element's atoms differ by 0.05 e or more.", "A Bader charge is not an oxidation state: in a salt it's usually smaller, and in an alloy it also counts how the atoms share the space.", "Our own script averages the atoms' charges, and gives any maximum of the density on a bond between two like atoms of a non-metal or metalloid to those atoms.", "Electrons between the atoms, as in an electride, count as an atom's unless the density has a maximum there."], "structure": {"cell": {"a": 10.57, "b": 4.641, "c": 10.498, "beta": 115.31}, "sites": [["La", "4i", 0.0902, 0, 0.3857], ["La", "4i", 0.3299, 0, 0.8286], ["Ru", "4i", 0.3436, 0, 0.1156], ["Ga", "4i", 0.0893, 0, 0.9361], ["Ga", "4i", 0.3892, 0, 0.3755]], "relaxed_in": "r²SCAN", "starting_structure": "a calculated one from the Alexandria database"}, "values": {"mean_charges_e": {"La": 1.19, "Ru": -1.03, "Ga": -0.68}, "charges_of_unlike_sites_e": {"La1": 1.12, "La2": 1.26, "Ga1": -0.3, "Ga2": -1.05}, "mean_basin_volumes_Å3": {"La": 24.7, "Ru": 22.5, "Ga": 22.2}}, "ground_state": {"method": "r²SCAN", "program": "our DFT code", "energy_above_hull_meV_per_atom": 56, "magnetic_order": "none"}, "run_times": {"this_property": ["Our DFT code, r²SCAN single point with Bader charges (10 atoms, 450 k-points): 22 s on 16 vCPUs (AMD EPYC)."]}}